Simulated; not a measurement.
{"formula": "MnPt3O6", "space_group": "Cmmm", "property": "effective masses", "method": {"name": "r²SCAN+U without spin–orbit coupling or phonons, as the bare bands' conductivity masses, averaged over each edge's carriers at 300 K", "program": "The DFT code and BoltzTraP2 26.3.1", "known_error": "We have no test on magnets, whose masses depend strongly on the functional and the U."}, "notes": ["A carrier's mass is the harmonic mean over directions.", "The distance to the next band is the least at one k-point, among the states within 0.1 eV of the edge.", "Spin–orbit coupling on its heavy atoms can change the masses markedly.", "The moments are held in their order, which a real crystal may have lost at 300 K. Another order, even of nearly the same energy, can halve or double a heavy mass.", "Values are capped at 50 mₑ. A heavier mass is only rough, and the interpolation's noise can make it far too light.", "These masses can depend strongly on the U, and with the same U two codes differed by a quarter in one of our tests. Real carriers in such a crystal may hop as small polarons, which are left out.", "The remaining notes are on the crystal's structure and ground state.", "In our tests on oxides of divalent Mn or Ni, the gap in r²SCAN with a U was mostly too narrow, by up to 1.8 eV.", "r²SCAN+U can choose the wrong magnetic order, or give one to a crystal that really has none."], "caution": "Some of these results are doubtful; see the notes after them.", "values": {"electron_mass_mₑ": 2.6, "electron_masses_by_direction_mₑ": {"along c": 1.6, "along a": 3.1, "along b": 4.6}, "electron_density_of_states_mass_mₑ": 4.4, "effective_density_of_conduction_states_at_300_K_per_cm3": 2.3e+20, "distance_to_the_next_conduction_band_of_its_spin_eV": 0.04, "hole_mass_mₑ": 0.83, "hole_masses_by_direction_mₑ": {"along c": 0.28, "along b": 34, "along a": "over 50"}, "hole_density_of_states_mass_mₑ": 5.1, "effective_density_of_valence_states_at_300_K_per_cm3": 2.9e+20, "distance_to_the_next_valence_band_of_its_spin_eV": 0.46}, "structure": {"cell": {"a": 7.153, "b": 10.042, "c": 3.185}, "sites": [["Mn", "2a", 0, 0, 0], ["Pt", "2b", 0.5, 0, 0], ["Pt", "4f", 0.25, 0.25, 0.5], ["O", "4j", 0, 0.1534, 0.5], ["O", "8p", 0.2102, 0.372, 0]], "relaxed_in": "r²SCAN+U (U = 1.7 eV on Mn)", "starting_structure": "a calculated one from the Materials Project"}, "ground_state": {"method": "r²SCAN+U", "program": "dft", "energy_above_hull_meV_per_atom": 0, "magnetic_order": "antiferromagnetic"}, "notes_on_the_results": {"notes": ["Holes: 0.28 mₑ along c, 34.3 along b and 56 along a, with a harmonic mean of 0.83. Their density-of-states mass, with all bands and valleys, is 5.12 mₑ. At the edge's own wavevector, the next band of its spin lies 0.55 eV lower. Among the states within 0.1 eV of the edge, that vertical distance falls to about 0.46 eV.", "HSE06 puts a band edge in another valley, so the masses may differ from these.", "The gap of these bands, 0.49 eV, is well under HSE06's, 1.26, but HSE06 can overstate the gaps of such compounds, so either may be the nearer.", "The real crystal may be a metal, without these band edges.", "The magnetic cell is twice as large as the crystal's primitive cell. That folds the bands, so the next band can be the same one, brought from another wavevector."]}, "run_times": {"this_property": ["r²SCAN+U single point with band energies, 7 runs (20 atoms, 180 k-points, spin-polarised): from 13 s (bands at 1 k-point) to 49 s (bands at 263 k-points) on 16 vCPUs (AMD EPYC), summing to 4.0 min.", "BoltzTraP2, band interpolation and Boltzmann transport (20 atoms, 6 bands, 799 irreducible k-points): 31 s on 4 vCPUs (AMD EPYC).", "Together these used 66 vCPU-minutes."]}}